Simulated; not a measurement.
{"material": "amorphous Zn₅₅Ga₂₈Zr₁₇ oxide", "nominal_atomic_percent": {"Ga": 12.12, "O": 56.71, "Zn": 23.81, "Zr": 7.36}, "how_its_cells_were_made": "The learned potential PET-MAD-S 1.6 cooled 6 melts of about 99 atoms (starting temperature 3000 to 3200 K) at 66 to 71 K/ps, with its pressure corrected to DFT's, to 45% of their starting temperature, and then to 300 K in a few ps. VASP, in r²SCAN+rVV10 without spin, then relaxed each glass's atoms and volume at 0 K. Springs kept the hot anions from pairing. So fast a quench leaves more disorder than a real glass has, and the composition may really crystallise or unmix.", "cell": "Number 4 of 6. One cell's values scatter about the glass's.", "atoms_in_the_cell": {"Ga": 12, "O": 55, "Zn": 23, "Zr": 7}, "structure": {"method": "A learned potential's quench, last relaxed in r²SCAN+rVV10 by our DFT code.", "cubic_cell_side_angstrom": 10.577, "positions_angstrom": {"Ga": [[4.47, 7.47, 0.53], [1.7, 7.2, 10.01], [6.45, 10.03, 4.6], [7.04, 9.78, 1.53], [2.23, 5.04, 4.99], [3.42, 4.1, 10.15], [5.85, 1.86, 2.03], [8.99, 5.57, 3.17], [1.12, 4.73, 8.01], [2.58, 2.02, 7.77], [10.57, 2.92, 3.59], [6.05, 5.15, 9.44]], "O": [[7.71, 5.27, 4.47], [5.8, 7.74, 7.31], [0.36, 9.31, 2.67], [2.73, 10.49, 0.84], [5.02, 6.33, 2.06], [8.7, 7.55, 5.99], [6.06, 2.91, 5.22], [5.55, 1.18, 0.39], [7.09, 3.2, 2.26], [9.85, 4.12, 2.32], [10.1, 6.96, 3.52], [7.42, 10.35, 7.87], [0.76, 8.0, 8.55], [1.15, 1.58, 3.03], [2.61, 6.63, 4.02], [4.24, 1.58, 2.88], [6.04, 2.76, 8.28], [0.62, 4.13, 4.87], [2.65, 0.22, 7.84], [0.95, 2.87, 7.74], [5.15, 4.24, 0.24], [9.23, 2.34, 4.69], [3.33, 3.99, 3.95], [7.54, 9.82, 10.41], [10.27, 0.07, 7.84], [5.12, 10.12, 8.95], [7.83, 4.73, 9.98], [3.04, 9.41, 3.63], [10.44, 0.16, 10.46], [6.94, 5.2, 7.43], [3.11, 2.42, 9.49], [6.01, 8.12, 4.49], [4.4, 4.96, 8.49], [2.61, 7.3, 1.11], [3.57, 2.71, 6.42], [3.52, 7.57, 9.37], [8.89, 2.38, 7.57], [5.06, 0.12, 5.51], [6.05, 6.98, 10.04], [0.51, 9.53, 5.42], [8.27, 1.87, 10.17], [2.5, 4.18, 1.28], [6.6, 0.34, 2.91], [7.85, 6.12, 1.78], [9.98, 5.15, 7.55], [8.21, 10.17, 5.06], [8.6, 7.78, 9.01], [2.26, 5.56, 6.78], [5.35, 8.88, 1.49], [10.54, 6.7, 0.43], [1.89, 5.3, 9.57], [10.43, 3.39, 10.31], [3.21, 8.42, 6.51], [4.9, 5.75, 5.89], [8.2, 8.71, 2.56]], "Zn": [[6.25, 4.87, 1.7], [2.72, 2.73, 2.55], [0.97, 0.15, 1.39], [6.52, 7.44, 2.68], [3.4, 5.46, 2.58], [7.6, 3.21, 4.23], [10.07, 3.29, 6.25], [0.68, 4.77, 0.76], [1.31, 9.51, 7.25], [4.31, 10.01, 7.13], [8.61, 3.41, 0.76], [4.42, 1.86, 4.81], [8.77, 0.53, 6.66], [4.03, 10.21, 2.19], [9.79, 7.08, 7.57], [3.71, 0.54, 9.96], [9.83, 9.32, 9.3], [8.38, 4.13, 8.21], [8.57, 6.45, 10.47], [1.51, 10.48, 4.08], [3.91, 8.06, 4.71], [1.86, 7.97, 2.79], [9.84, 7.95, 1.72]], "Zr": [[6.7, 8.69, 8.87], [6.66, 1.15, 9.24], [5.26, 3.82, 6.77], [10.11, 1.74, 9.23], [3.85, 6.81, 7.5], [6.84, 6.56, 5.88], [9.53, 8.74, 4.49]]}}, "density": {"method": "The volume that VASP's r²SCAN+rVV10 gave after the learned potential's quench.", "known_error": "It was 4% from the measured density (root mean square) in 45 oxide glasses and dense films.", "g_per_cm3": 5.42}, "thermal_conductivity": {"method": "Calculated by the harmonic theory of Allen and Feldman, in r²SCAN+rVV10 without spin, by our plane-wave PAW DFT code. That relaxed the cell's atoms again at its volume, to 0.003 eV/Å, and found its force constants by perturbation theory, at 500 eV and Γ. They were interpolated to 4×4×4 wavevectors, with the long-ranged forces of the Born charges. A mode's diffusivity sums its couplings to the others by the heat flux, and we gave that sum's delta function a Gaussian's standard deviation of 1 meV, which is four spacings of the lower half of the modes. The modes have Bose–Einstein statistics, and the structure is frozen at every temperature. Anharmonicity, the long free paths of sound waves, any electrons' heat and a film's interfaces are left out.", "known_error": "It usually reads low, and it failed its check on films. For about 55 bulk oxide glasses at room temperature, it gave a median 0.8 of the measured value, and 0.65 to 1.1 for eight in ten. About a quarter of those were measured as diffusivities, which we multiplied by our own heat capacities. For 19 oxide and nitride films the median was 0.8 too, but that range was 0.5 to 1.6, and it predicted the changes between one laboratory's films no better than assuming none. In–Zn and In–Ga–Zn oxides read 0.45 to 0.75, and no oxide of Hf or Zr could be checked. Other temperatures are nearly unchecked, and the cold values can be much lower still, as Si₃N₄'s was at 100 K.", "at_300_k_w_per_m_k": 0.835, "along_x_y_and_z_at_300_k_w_per_m_k": [0.827, 0.827, 0.851], "by_temperature_w_per_m_k": {"100 K": 0.459, "150 K": 0.61, "200 K": 0.714, "250 K": 0.785, "300 K": 0.835, "400 K": 0.896, "500 K": 0.929, "600 K": 0.949}}, "dielectric_response": {"method": "Perturbation theory in r²SCAN+rVV10 by our DFT code, on a shifted 2×2×2 mesh, with the ions' part from the harmonic modes at Γ. One soft mode can dominate that part in a cell.", "known_error": "These weren't themselves checked against measurements. In 356 oxide cells both constants were a median 2% above those of a method in VASP, whose static constant erred by about 25% against measured oxides. That one was 1.6 to 1.8 times too high for five of nine films with much La or Zr, and only 0.4 to 0.6 of the four highest measured constants, those of Nb₂O₅, SrTa₂O₆, LaLuO₃ and a bismuth borate.", "electronic_dielectric_constant": 4.03, "static_dielectric_constant": 14.4, "mean_born_charges_e": {"Ga": 2.93, "O": -2.17, "Zn": 2.15, "Zr": 4.97}}, "run_times": ["r²SCAN+rVV10 relaxation, perturbation theory with a field and Allen–Feldman sums in our DFT code (97 atoms): 663 s on 16 vCPUs (AMD EPYC)."]}